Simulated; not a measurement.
{"formula": "C6H6CdN4O4", "space_group": "P-1", "property": "large polarons", "method": {"name": "r²SCAN+rVV10, by Fröhlich's model and Feynman's solution of it, from the band masses, the Born charges and the vibrations at Γ, with the response to a field in r²SCAN", "program": "dft", "known_error": "In our tests on six simple semiconductors and halides, the electrons' coupling lay within 20% of the value that follows from measurements in five (listed by Devreese, arXiv:cond-mat/0004497) and was half of it in CuCl (whose measured phonon we took from memory), and holes, edges of d or f bands and compounds of Pb, Bi or Po weren't tested."}, "notes": ["Masses are in electron masses, at the polar phonons' energy from each band edge, and α is the Fröhlich coupling. The model leaves out short-range forces, which can trap a carrier whatever its α.", "Here k is in the reciprocal vectors of the cell that is given.", "The remaining notes are on the crystal's structure and ground state.", "r²SCAN makes azides too stable beside N₂. So an azide can seem stable though the real one would release energy by giving off N₂.", "The gap in r²SCAN+rVV10 is typically 20 to 30% too narrow, by our tests."], "caution": "Some of these results are doubtful; see the notes after them.", "values": {"electron_frohlich_coupling": null, "electron_polaron_binding_meV": null, "electron_polaron_mass_m_e": null, "hole_frohlich_coupling": null, "hole_polaron_binding_meV": null, "hole_polaron_mass_m_e": null, "mean_longitudinal_polar_phonon_meV": null}, "structure": {"cell": {"a": 6.56, "b": 7.798, "c": 9.325, "alpha": 98.6, "beta": 99.16, "gamma": 106.94}, "sites": [["Cd", "1a", 0, 0, 0], ["Cd", "1c", 0, 0.5, 0], ["C", "2i", 0.1487, 0.3312, 0.2794], ["C", "2i", 0.1889, 0.2664, 0.5365], ["C", "2i", 0.2077, 0.3937, 0.4453], ["C", "2i", 0.2285, 0.3232, 0.6881], ["C", "2i", 0.2759, 0.5789, 0.512], ["C", "2i", 0.3111, 0.6313, 0.664], ["O", "2i", 0.0484, 0.1626, 0.2309], ["O", "2i", 0.2007, 0.4517, 0.2039], ["O", "2i", 0.3108, 0.5549, 0.8939], ["O", "2i", 0.3598, 0.1327, 0.988], ["N", "2i", 0.1185, 0.7968, 0.1213], ["N", "2i", 0.2917, 0.8626, 0.2057], ["N", "2i", 0.2828, 0.5035, 0.7492], ["N", "2i", 0.4596, 0.9285, 0.2864], ["H", "2i", 0.145, 0.1221, 0.4886], ["H", "2i", 0.2174, 0.234, 0.7665], ["H", "2i", 0.2997, 0.6833, 0.4459], ["H", "2i", 0.3589, 0.7719, 0.7231], ["H", "2i", 0.4022, 0.0816, 0.9007], ["H", "2i", 0.4697, 0.2549, 0.0296]], "relaxed_in": "r²SCAN+rVV10", "starting_structure": "a measured one from the Crystallography Open Database"}, "ground_state": {"method": "r²SCAN+rVV10", "program": "dft", "energy_above_hull_meV_per_atom": 327, "magnetic_order": "none"}, "notes_on_the_results": {"notes": ["A polar vibration is so soft that the coupling depends on small errors in the forces. The lowest polar one lies at 35 cm⁻¹, and its kinetic energy is 43% O and 31% N. Adding (2.5 meV)² to the square of each vibration's energy changes the coupling by more than our limit of 8%.", "ε∞ is 2.96 and ε₀ is too large to be sure of, and 1/ε∞ − 1/ε₀, as a mean over directions, is 0.195. The longitudinal polar modes that screen most lie between 6 and 110 meV. One mean stands for them only roughly. Of all this, only ε∞ counts as a value.", "Electrons, at the zone-boundary point k = (0.5, −0.5, 0): the conductivity mass is 3.6, and α uses ⟨√m⟩² = 4.6. Summed over the polar modes, α is 12.14, and with a mean phonon of 23 meV the length √(ħ/2mω) is 6.0 Å. The polaron is bound by 425 meV, and its mass is 4700. With the band's anisotropy, the coupling is taken to add to the polaron's mass as α = 16.77 would in a round band. By direction and band, the masses run from about 1.5 to 18 or more, so one mass stands for them only roughly. The polaron's binding and mass are unsure, since so strongly coupled a carrier may well trap itself and hop, which a large polaron's model doesn't describe. None of these numbers for the electrons counts as a value, since they rest on that soft vibration.", "Holes, at a point near k = (−0.3, 0.15, 0.43): the conductivity mass is 3.7, and α uses ⟨√m⟩² = 4.0. Summed over the polar modes, α is 11.27, and with a mean phonon of 23 meV the length √(ħ/2mω) is 6.4 Å. The polaron is bound by 373 meV, and its mass is 1100. By direction and band, the masses run from about 2.2 to 9.2 or more, so one mass stands for them only roughly. The polaron's binding and mass are unsure, since so strongly coupled a carrier may well trap itself and hop, which a large polaron's model doesn't describe. None of these numbers for the holes counts as a value, since they rest on that soft vibration.", "The lowest vibration at Γ, at 35 cm⁻¹, is too near zero to tell whether the crystal would distort.", "The remaining notes are on the crystal's structure and ground state.", "The crystal's relaxation moved far from the starting structure."]}, "run_times": {"this_property": ["r²SCAN+rVV10 finite-difference Γ-point phonons with their ground state (42 atoms, 48 k-points): 30 min on 16 vCPUs (Intel Xeon).", "r²SCAN DFPT permittivity and Born charges with their ground state (42 atoms, 48 k-points, further k-points of its own for the field's response): 26 s on 16 vCPUs (AMD EPYC).", "r²SCAN+rVV10 single point with band energies, 3 runs (42 atoms, 24 k-points): from 7 s (bands at 1 k-point) to 24 s (bands at 393 k-points) on 16 vCPUs, summing to 55 s.", "Together these used 8.3 vCPU-hours."]}}